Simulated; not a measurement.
{"formula": "HfCoRh2", "space_group": "P4/mmm", "property": "orbital make-up of the electronic states", "method": {"name": "r²SCAN, with Löwdin's projections of the states", "program": "our DFT code", "known_error": "In our tests on 61 crystals, our DFT code and VASP agreed within 0.05 eV on a centre and 1 point on a share nine times in ten, but another choice of orbitals often changes a share by 10 to 60% of itself, and typically moves a centre by 0.1 eV, or by 0.3 for an early metal's d and 0.7 for a metal's p."}, "notes": ["Our DFT code projects the states on free atoms' orbitals, made orthogonal by Löwdin's method, and our own script averages over energy, so counts and shares are approximate.", "A shell's centre is the mean energy of the middle 80% of its filled states, over all its element's atoms, and its marks are the means around their 10% and 90% points. Its count includes its share of the bonds, so a formally empty shell has one too.", "Energies are from the Fermi level, and states are counted down to −12 eV, or −17 for Hf 5d. A shell may have gaps between its marks, so its centre is a mean and needn't be a level. Weight in a distant band can pull a mark far out, and the centre too.", "Densities of states are of both spins, and are converged to about 5%, except beside narrow peaks and in dips. Those at the Fermi level are averaged over about 0.1 eV, so beside a steep edge they take in its tail.", "The rest of the states lies in shells that aren't named, such as most elements' outer s, or in no orbital, as between the atoms. Most metals' empty p shells aren't projected on, so their neighbours' counts and shares take in part of that weight.", "These states are calculated without spin–orbit coupling, which would split Hf 5d.", "The remaining notes are on the crystal's structure and ground state.", "r²SCAN puts the magnetic metals Cr, Fe and Co too low in energy beside many of their compounds, so one that has been made can seem unstable, most of all where that element is among its competing phases.", "r²SCAN can give a metal moments that are too large, or that the real one lacks, and can choose the wrong order."], "values": {"filled_shells": {"Hf 5d": {"electrons_per_atom": 3.0, "centre_eV": -3.03, "lower_mark_eV": -5.0, "upper_mark_eV": -0.7}, "Co 3d": {"electrons_per_atom": 7.5, "centre_eV": -2.64, "lower_mark_eV": -4.4, "upper_mark_eV": -0.7}, "Rh 4d": {"electrons_per_atom": 8.4, "centre_eV": -2.67, "lower_mark_eV": -4.6, "upper_mark_eV": -0.8}}, "states_at_the_fermi_level_per_eV_per_atom": 0.49, "mean_states_per_eV_per_atom_in_ranges_from_the_fermi_level": {"−1.5 to 0 eV": 1.1, "−0.3 to 0 eV": 0.68, "0 to 0.3 eV": 0.43, "0 to 1.5 eV": 0.51}, "shares_at_the_fermi_level_percent": {"Rh 4d": 41, "Co 3d": 30, "Hf 5d": 13, "the rest": 17}, "states_at_the_fermi_level_per_eV_per_atom_of_its_element": {"Hf 5d": 0.25, "Co 3d": 0.58, "Rh 4d": 0.39}}, "structure": {"cell": {"a": 4.03, "c": 3.623}, "sites": [["Hf", "1a", 0, 0, 0], ["Co", "1c", 0.5, 0.5, 0], ["Rh", "2e", 0, 0.5, 0.5]], "relaxed_in": "r²SCAN", "starting_structure": "a calculated one from the Alexandria database"}, "ground_state": {"method": "r²SCAN", "program": "our DFT code", "energy_above_hull_meV_per_atom": 47, "magnetic_order": "ferromagnetic"}, "notes_on_the_results": {"notes": ["Within 1.5 eV of the Fermi level the density of states, per eV and atom and averaged over about 0.1 eV, is highest (1.52) at −0.75 eV. Within 1.5 eV of the Fermi level it is lowest (0.30) at the upper end of that range."]}, "run_times": {"this_property": ["Our DFT code, r²SCAN single point with density of states (4 atoms, 810 k-points, 4,608-point k-mesh for the density of states, spin-polarised): 71 s on 4 vCPUs (Intel Xeon)."]}}